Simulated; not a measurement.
{"formula": "Rb3Ca2MgCl9", "space_group": "P-3m1", "property": "orbital make-up of the electronic states", "method": {"name": "r²SCAN+rVV10, with Löwdin's projections of the states", "program": "our DFT code", "known_error": "In our tests on 61 crystals, our DFT code and VASP agreed within 0.05 eV on a centre and 1 point on a share nine times in ten, but another choice of orbitals often changes a share by 10 to 60% of itself, and typically moves a centre by 0.1 eV, or by 0.3 for an early metal's d and 0.7 for a metal's p."}, "notes": ["Our DFT code projects the states on free atoms' orbitals, made orthogonal by Löwdin's method, and our own script averages over energy, so counts and shares are approximate.", "A shell's centre is the mean energy of the middle 80% of its filled states, over all its element's atoms, and its marks are the means around their 10% and 90% points. Its count includes its share of the bonds, so a formally empty shell has one too.", "Energies are from the valence-band top, and states are counted down to −17 eV. A shell may have gaps between its marks, so its centre is a mean and needn't be a level. Weight in a distant band can pull a mark far out, and the centre too.", "The shares of the highest filled and the lowest empty state are means over any states that are degenerate with them. Those within 0.3 eV can differ, since a flatter band nearby can outweigh that state.", "The empty d shell of Ca is projected on for the shares, and not for the counts.", "The d shell of Ca is wide enough to take in part of the neighbours' states, so its weight in the filled states can be too high.", "These states are calculated without spin–orbit coupling, which would split Rb 4p.", "The remaining notes are on the crystal's structure and ground state.", "The gap of a halide in r²SCAN+rVV10 is typically 25 to 35% too narrow, by our tests."], "caution": "Some of these results are doubtful; see the notes after them.", "values": {"filled_shells": {"Rb 4p": {"electrons_per_atom": 6.0, "centre_eV": -8.71, "lower_mark_eV": -8.8, "upper_mark_eV": -8.7}, "Cl 3p": {"electrons_per_atom": 5.8, "centre_eV": -1.17, "lower_mark_eV": -2.3, "upper_mark_eV": -0.3}}, "shares_within_0.3_eV_of_the_valence_band_top_percent": {"Cl 3p": 99}, "shares_within_0.3_eV_of_the_conduction_band_bottom_percent": {"Cl 3p": 2, "Ca 3d": 1, "the rest": 97}, "shares_of_the_highest_filled_state_percent": {"Cl 3p": 100}, "shares_of_the_lowest_empty_state_percent": {"the rest": 100}}, "structure": {"cell": {"a": 7.355, "c": 9.021}, "sites": [["Rb", "1a", 0, 0, 0], ["Rb", "2d", "1/3", "2/3", 0.3328], ["Ca", "2d", "1/3", "2/3", 0.8228], ["Mg", "1b", 0, 0, 0.5], ["Cl", "3e", 0.5, 0, 0], ["Cl", "6i", 0.1595, 0.8405, 0.6579]], "relaxed_in": "r²SCAN+rVV10", "starting_structure": "a calculated one from the Alexandria database"}, "ground_state": {"method": "r²SCAN+rVV10", "program": "our DFT code", "energy_above_hull_meV_per_atom": 12, "magnetic_order": "none"}, "notes_on_the_results": {"notes": ["The highest energy at which Rb 4p holds most of the states is −8.66 eV, and the next band begins 5.15 eV above that.", "The rest of the states lies in shells that aren't named, such as most elements' outer s, or in no orbital, as between the atoms. At the conduction-band bottom it is so large that the named shells are a poor description. Most metals' empty p shells aren't projected on, so their neighbours' counts and shares take in part of that weight."]}, "run_times": {"this_property": ["Our DFT code, r²SCAN+rVV10 single point with density of states, 2 runs (15 atoms, 48 k-points, 486-point k-mesh for the density of states): 22 to 26 s each on 16 vCPUs (Intel Xeon).", "Of these, the runs added for the analysis of the shells (methods run: r²SCAN+rVV10) used 5.9 vCPU-minutes.", "Of these, the runs added for the analysis of the band edges (methods run: r²SCAN+rVV10) used 6.9 vCPU-minutes.", "A calculation may also rest on runs that weren't added for it."]}}